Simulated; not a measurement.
{"what": "The passage of one Bi atom through graphene with a single C vacancy.", "series": ["Metals through graphene with a single C vacancy (the metal changes)", "Bi through openings in graphene (the opening changes)"], "method": "Plane-wave PAW DFT in our DFT code, with a smooth cutoff about 390 eV, Gaussian smearing of 0.05 eV, a dipole correction and a search for lower electronic states at each minimum and top. Structures, and every value that names no other method, are from r²SCAN+rVV10 on a shifted 2×2 k-mesh, at its own lattice constant. The values of HSE06+rVV10, rev-vdW-DF2, RPBE are single points at those structures, and not their own minima or saddles. HSE06's rVV10 has our DFT code's own fitted damping. RPBE has no dispersion. Each value under energies includes the change that r²SCAN+rVV10 gave on a shifted 4×4 k-mesh. The periodic cell is neutral, with one guest, and the sheet free-standing, with no substrate, metal film or field. Energies are static, with no zero-point or thermal terms, and with collinear spin and no spin–orbit coupling.", "search": "The learned potential PET-MAD-S 1.6 proposed the structures: it dropped the atom on up to ten spots of each face (or of one, where they're alike) and put it at 16 random places in the sheet, all within 2.3 Å of the defect's middle, and relaxed 14 ways through, of which 2 had their minima relaxed in DFT. The minima and tops given here were then relaxed in r²SCAN+rVV10, with every atom free and the cell fixed, the tops by a climbing elastic band. The atom was also dropped into the widest channel in r²SCAN+rVV10 itself. The path is the lowest over all those hops, which may be joined through copies by symmetry. Hops that looked far lower than the highest weren't climbed. No path was tried on which the atom stays behind in place of one of the sheet's, so a lower route may exist.", "lab_check": "The barriers are unchecked, as we found no measured one for a metal's passage through a known opening. Against related measurements, mostly on supported sheets or bulk crystals, r²SCAN+rVV10 missed two of our marks. Taking a top under the free atom's energy plus 0.3 eV as passable, it gave 4 of 5 reported outcomes (3 of them inferred with DFT's help), but not the only one that was blocked, Au at bilayer silica. For K on graphene it gave a binding 46% (0.46 eV) stronger, and a height just over 7% lower, than those on graphite, against marks of 25% and 7%. It met our marks on 6 bond lengths in graphene's holes (1.2% off on average; 4 are EXAFS fits of N-doped carbon powders) and on adatoms' sites and magnetism (5 of 6 right, but not Co's site).", "known_errors": "The search can miss a lower path or minimum. A second one, with other random starts and twice the effort, moved 5 of 58 random cases' barriers by over 0.1 eV: one down by 0.4 eV (53%), and four up by 8 to 14%. Another learned potential led DFT to a barrier over 0.1 eV lower in 2 of 27 (by 4 to 5%), and to such a deeper minimum in 1 of 28 (by 7% of its binding). Cells about twice as large moved 10 barriers by 0.05 eV on average (1.5% of their mean, but 45% of the smallest), and their binding energies by up to 7%, though the cases that depend most on the k-mesh weren't among them. In 4 cases VASP, on the same structures, differed by up to 0.02 eV in the barrier (at most 8%) and up to 0.13 eV in the binding energy (29% of that one).", "definitions": "A minimum counts if the guest has pulled none of the sheet's atoms from its place and lies within 3.1 Å of the defect's axis, or else only where no other was found. A landing is the lowest such one that an atom dropped from that side relaxed into, which can lie within the sheet, or at which the proposed paths stopped at over 0.5 Å from the middle on that side, if the way from there has the same top. A barrier is the path's top over that landing, so it leaves out the energy to get away again afterwards. The binding energy is the free atom's and the empty sheet's, less that of the deepest minimum that counts, which needn't lie on the path. A height is over the sheet's middle plane, as that lies about the atom. The solid metal is rhombohedral Bi.", "empty_sheet": {"cell": "C71", "unstrained_lattice_constant_A": 2.455, "faces_are_alike": true, "widest_straight_channel_radius_to_the_nuclei_A": 1.4, "buckling_A": 0.01, "cell_moment_muB": {"r²SCAN+rVV10": 2.0, "HSE06+rVV10": 2.0, "rev-vdW-DF2": 1.86, "RPBE": 1.96}, "work_function_of_the_upper_face_eV": 4.51, "about": "This is the lowest form that was found from starts near the plain cut. One whose atoms have hopped to other sites could be lower.", "largest_move_as_the_opening_relaxed_A": 0.2}, "free_atom_moment_muB": {"r²SCAN+rVV10": 3.0, "HSE06+rVV10": 3.0, "rev-vdW-DF2": 3.0, "RPBE": 3.0}, "energies": {"barrier_from_above_eV": {"r²SCAN+rVV10": 7.34, "HSE06+rVV10": 7.16, "rev-vdW-DF2": 7.16, "RPBE": 7.23}, "binding_energy_eV": {"r²SCAN+rVV10": 3.99, "HSE06+rVV10": 4.37, "rev-vdW-DF2": 4.31, "RPBE": 3.51}, "top_over_the_free_atom_eV": {"r²SCAN+rVV10": 3.35, "HSE06+rVV10": 2.79, "rev-vdW-DF2": 2.85, "RPBE": 3.72}, "deepest_minimum_over_the_solid_metal_eV": {"r²SCAN+rVV10": -1.44}, "top_over_the_solid_metal_eV": {"r²SCAN+rVV10": 5.9}, "deepest_minimum_over_an_adatom_on_the_perfect_sheet_eV": {"r²SCAN+rVV10": -3.81, "HSE06+rVV10": -4.17, "rev-vdW-DF2": -4.13, "RPBE": -3.63}, "top_over_an_adatom_on_the_perfect_sheet_eV": {"r²SCAN+rVV10": 3.53, "HSE06+rVV10": 2.99, "rev-vdW-DF2": 3.03, "RPBE": 3.6}}, "agreement": {"barrier_from_above": "The 4 functionals span 0.18 eV (2% of r²SCAN+rVV10's value), and agree on the sign.", "binding_energy": "The 4 functionals span 0.86 eV (22% of r²SCAN+rVV10's value), and agree on the sign.", "top_over_the_free_atom": "The 4 functionals span 0.93 eV (28% of r²SCAN+rVV10's value), and agree on the sign."}, "rates": {"about": "log₁₀ of the passages a second of an atom at the upper landing, by Arrhenius's law with an assumed, and not calculated, attempt frequency of 10¹³ per second. It leaves out getting away on the far side, and the atom's leaving by easier ways.", "at_100_C": {"r²SCAN+rVV10": -86.1, "HSE06+rVV10": -83.7, "rev-vdW-DF2": -83.7, "RPBE": -84.6, "spread_in_decades": 2.4}, "at_400_C": {"r²SCAN+rVV10": -42.0, "HSE06+rVV10": -40.6, "rev-vdW-DF2": -40.6, "RPBE": -41.1, "spread_in_decades": 1.3}}, "landing_from_above": {"height_A": 1.75, "nearest_neighbours_A": {"C": [2.18, 2.18, 2.18]}, "guest_hirshfeld_moment_muB": 0.02, "guest_bader_charge_e": 1.06, "largest_move_of_a_sheet_atom_A": 0.86, "cell_moment_muB": {"r²SCAN+rVV10": 1.0, "HSE06+rVV10": 1.0, "rev-vdW-DF2": 0.0, "RPBE": 0.0}, "work_function_of_the_upper_face_eV": 4.12}, "top_of_the_path": {"height_A": -0.3, "nearest_neighbours_A": {"C": [1.96, 1.96, 1.96]}, "guest_hirshfeld_moment_muB": 0.36, "guest_bader_charge_e": 1.22, "largest_move_of_a_sheet_atom_A": 1.35, "cell_moment_muB": {"r²SCAN+rVV10": 1.0, "HSE06+rVV10": 1.0, "rev-vdW-DF2": 0.91, "RPBE": 0.92}, "about_the_moments": "On the finer k-mesh r²SCAN+rVV10 gives the cell 0.47 μB, so these moments, and the splitting of any levels, come partly from the coarser one.", "work_function_of_the_upper_face_eV": 3.84, "energy_of_bending_the_sheet_alone_eV": 4.8}, "path": {"about": "From above to below, in r²SCAN+rVV10, without the finer mesh. Energies count from the landing from above, and the images' include the smearing's entropy.", "steps": [{"minimum_eV": 0.0, "height_A": 1.75, "nearest_neighbours_A": {"C": [2.18, 2.18, 2.18]}}, {"hop": "climbed", "top_eV": 7.4, "images_height_A": [1.75, 1.7, 1.6, 1.43, 1.02, -0.3, -1.75], "images_eV": [0.0, 0.39, 1.18, 2.19, 3.85, 7.4, 0.0], "images_cell_moment_muB": [1.0, 1.0, 1.0, 1.0, 1.0, 1.0, 1.0]}, {"minimum_eV": 0.0, "height_A": -1.75, "nearest_neighbours_A": {"C": [2.18, 2.18, 2.18]}}], "crosses_this_far_from_the_axis_A": 0.0, "higher_paths_tops_eV": [7.91]}, "structures": {"about": "Cartesian positions in Å, from r²SCAN+rVV10, of the guest and of 24 of the sheet's atoms about its way.", "cell": [[14.728, 0.0, 0.0], [-7.364, 12.755, 0.0], [0.0, 0.0, 14.0]], "empty": ["C 1.19 -0.51 0.00", "C -1.14 1.99 0.00", "C 0.15 1.29 0.00", "C -1.18 3.46 0.00", "C 1.15 -1.98 0.00", "C 2.40 -2.75 0.00", "C 2.46 0.05 0.00", "C 3.68 -0.68 0.00", "C 1.28 2.10 0.00", "C 2.53 1.46 0.00", "C 0.02 4.21 0.00", "C 1.25 3.53 0.00", "C 3.66 -2.09 0.00", "C 3.73 2.15 0.00", "C -3.73 -0.74 0.00", "C -3.72 -2.15 0.00", "C -2.50 -2.86 0.00", "C -2.50 -0.04 0.00", "C -1.37 -0.79 0.00", "C -3.65 2.10 0.00", "C -2.43 1.38 0.00", "C 0.00 -4.21 0.00", "C -1.28 -2.15 0.00", "C -0.02 -2.79 0.00"], "landing_from_above": ["Bi 0.00 0.00 2.21", "C 1.42 -0.82 0.77", "C -1.24 2.19 0.42", "C 0.00 1.64 0.77", "C -1.23 3.56 0.06", "C 1.28 -2.16 0.42", "C 2.47 -2.85 0.06", "C 2.51 -0.02 0.42", "C 3.70 -0.71 0.06", "C 1.24 2.19 0.42", "C 2.47 1.43 0.39", "C 0.00 4.26 -0.04", "C 1.23 3.56 0.06", "C 3.69 -2.13 -0.03", "C 3.68 2.12 0.12", "C -3.70 -0.71 0.05", "C -3.69 -2.13 -0.04", "C -2.47 -2.85 0.06", "C -2.51 -0.02 0.42", "C -1.42 -0.82 0.77", "C -3.68 2.12 0.12", "C -2.47 1.43 0.39", "C 0.00 -4.25 0.12", "C -1.28 -2.16 0.42", "C 0.00 -2.86 0.40"], "top_of_the_path": ["Bi 0.00 0.00 -0.99", "C 1.69 -0.97 -1.15", "C -1.29 2.32 -0.70", "C 0.00 1.95 -1.16", "C -1.26 3.64 -0.19", "C 1.37 -2.28 -0.70", "C 2.52 -2.91 -0.19", "C 2.66 -0.05 -0.70", "C 3.78 -0.72 -0.19", "C 1.29 2.32 -0.70", "C 2.51 1.45 -0.59", "C 0.00 4.30 -0.04", "C 1.26 3.64 -0.19", "C 3.73 -2.15 -0.04", "C 3.69 2.13 -0.17", "C -3.78 -0.72 -0.19", "C -3.73 -2.15 -0.04", "C -2.52 -2.91 -0.19", "C -2.66 -0.05 -0.70", "C -1.69 -0.98 -1.16", "C -3.69 2.13 -0.17", "C -2.51 1.45 -0.60", "C 0.00 -4.26 -0.17", "C -1.37 -2.28 -0.70", "C 0.00 -2.89 -0.59"]}, "run_times": ["relaxation with r²SCAN+rVV10 in our DFT code (2 atoms): 4 s on 8 vCPUs (AMD EPYC).", "starting structures, relaxed by the learned potential PET-MAD-S 1.6 (71 atoms): 60 s on 4 vCPUs (AMD EPYC).", "r²SCAN+rVV10 relaxations in our DFT code, with searches for lower electronic states, 17 runs (71 to 72 atoms): 140 to 320 s each on 16 vCPUs (AMD EPYC).", "a search for resting places and paths, by the learned potential PET-MAD-S 1.6 (72 atoms): 658 s on 8 vCPUs (AMD EPYC).", "r²SCAN+rVV10 climbing elastic band in our DFT code, with a search for lower electronic states at its top, 2 runs (72 atoms): 782 to 1,175 s each on 16 vCPUs (AMD EPYC).", "single points in our DFT code, with searches for lower electronic states, by r²SCAN+rVV10, rev-vdW-DF2, RPBE, 4 runs (1 to 72 atoms): 38 to 393 s each on 16 vCPUs (AMD EPYC).", "HSE06+rVV10 single point in our DFT code, started from r²SCAN+rVV10's, with searches for lower electronic states, 4 runs (1 to 72 atoms): 12 to 39 s each on one H200.", "single points in our DFT code, with searches for lower electronic states, by r²SCAN+rVV10 (71 atoms): 112 s on 16 vCPUs (AMD EPYC).", "r²SCAN+rVV10 relaxation of the solid metal in our DFT code (2 atoms): 11 s on 8 vCPUs (AMD EPYC)."]}